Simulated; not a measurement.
{"formula": "BaAu2Ga3", "space_group": "P6/mmm", "property": "relaxed structure and formation energy", "method": {"name": "r²SCAN", "program": "dft", "known_error": "On alloys and other crystals with few anions or none in our tests, it missed measured formation enthalpies by 0.05 eV per atom and volumes by 1.5% on average. Its competing phases and elements may have used any of our builds. Put on one zero, their energies agreed within 0.13 meV per atom in nine of ten, but about one magnetic run in fifty ended in another state."}, "notes": ["A learned potential took the relaxation's first steps, and DFT finished it. No distortion of lower symmetry was looked for, except any that an order of spins or orbitals brings, so the crystal may be unstable against one.", "The values with spin–orbit coupling rest on a further run, with no atom moved. All the others leave it out.", "The hull is built from a list of measured and predicted phases of these elements, in the same method. Most of those were relaxed by a learned potential and then loosely by DFT, which in a few left the potential's cell as it was.", "In our tests the cohesive energies of 22 transition metals missed by 0.4 eV per atom on average, and a compound carries its elements' errors in proportion.", "The states at the Fermi level are averaged over about 0.1 eV.", "The formation energy is relative to bcc Ba, fcc Au and α-Ga.", "Our list of phases has no other structure of this formula, so none was compared."], "structure": {"cell": {"a": 5.828, "c": 4.368}, "sites": [["Ba", "1a", 0, 0, 0], ["Au", "2c", "1/3", "2/3", 0], ["Ga", "3g", 0.5, 0, 0.5]], "relaxed_in": "r²SCAN", "before_relaxation": {"source": "a calculated one from the Alexandria database", "space_group": "P6/mmm", "cell": {"a": 5.913, "c": 4.411}, "sites": [["Ba", "1a", 0, 0, 0], ["Au", "2c", "1/3", "2/3", 0], ["Ga", "3g", 0.5, 0, 0.5]]}}, "values": {"formation_energy_eV_per_atom": -0.456, "energy_above_hull_meV_per_atom": 100, "cohesive_energy_eV_per_atom": 3.36, "band_gap_eV": 0.0, "states_at_fermi_level_per_eV_per_atom": 0.37, "unenhanced_sommerfeld_coefficient_mJ_per_K2_per_mol_of_atoms": 0.87, "density_g_per_cm3": 9.57, "volume_Å3_per_atom": 21.41, "magnetic_order": "none", "formation_energy_with_spin_orbit_eV_per_atom": -0.459, "band_gap_with_spin_orbit_eV": 0.0, "states_at_fermi_level_with_spin_orbit_per_eV_per_atom": 0.37, "dimensions_of_bonding": 3, "is_polar": false, "nearest_neighbours_Å": {"Au–Ga": 2.76, "Ba–Au": 3.36}, "neighbours": {"Ba": "6 Au at 3.36 Å, 12 Ga at 3.64 Å and 2 Ba at 4.37 Å", "Au": "6 Ga at 2.76 Å, 3 Ba at 3.36 Å and 3 Au at 3.36 Å", "Ga": "4 Au at 2.76 Å, 4 Ga at 2.91 Å and 4 Ba at 3.64 Å [icosahedron]"}, "lowest_mixture_of_other_formulas": [{"formula": "BaAuGa3", "space_group": "Cmcm", "share_of_atoms": 0.417, "formation_energy_eV_per_atom": -0.594, "structure_is_by_analogy": true}, {"formula": "BaAu3Ga4", "space_group": "P4/mmm", "share_of_atoms": 0.333, "formation_energy_eV_per_atom": -0.485, "structure_is_from": "Alexandria"}, {"formula": "BaAu3Ga2", "space_group": "Cmcm", "share_of_atoms": 0.25, "formation_energy_eV_per_atom": -0.591, "structure_is_from": "Alexandria"}], "energy_above_that_mixture_meV_per_atom": 100}, "notes_on_the_results": {"notes": ["No lower state came from starting with parallel spins."]}, "run_times": {"relaxation_and_ground_state": ["The learned potential PET-MAD, first guess at the structure, which DFT may not use (6 atoms): 13 s on 4 vCPUs (Intel Xeon).", "r²SCAN single point, 5 runs (6 atoms): from 9 s (288 k-points, light settings) to 16 s (288 k-points, spin-polarised, light settings) on 4 vCPUs (Intel Xeon), summing to 64 s.", "r²SCAN relaxation (6 atoms, 441 k-points, 5 steps): 16 s on 4 vCPUs (Intel Xeon).", "r²SCAN relaxation (6 atoms, 972 k-points, 5 steps): 12 s on 16 vCPUs (Intel Xeon).", "r²SCAN single point with band energies (6 atoms, 441 k-points, bands at 152 k-points): 16 s on 4 vCPUs (Intel Xeon).", "r²SCAN single point with density of states (6 atoms, 175 k-points, 1,400-point k-mesh for the density of states): 19 s on 4 vCPUs (Intel Xeon).", "r²SCAN+SOC single point with density of states (6 atoms, 175 k-points, 1,400-point k-mesh for the density of states): 8 s on 16 vCPUs (AMD EPYC).", "Together these used 14 vCPU-minutes."]}}